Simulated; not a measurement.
{"formula": "In2Ge2O7", "space_group": "Fd-3m", "property": "point defect", "of": {"defect": "interstitial In"}, "method": {"name": "r²SCAN supercell at one k-point, searched from several starting structures in PBEsol, relaxed in VASP, given its energies by single points in our DFT code, corrected for its size, and set against HSE06's band edges", "program": "VASP 6.6.1 for the supercells' structures, with our DFT code for their energies, our DFT code for the band edges and the permittivity, and pydefect 0.10.1 for the correction", "known_error": "This sort of defect wasn't checked systematically, but donors' levels deeper than 0.1 eV were 0.4 eV from measured ones on average, and anion vacancies' 0.6 eV; formation energies were 0.5 eV off for Schottky and Frenkel pairs, nearly all in halides, and a like calculation of neutral oxygen vacancies was 0.8 eV off. All those tests but the oxygen vacancies' had VASP's energies for the supercells, and not our DFT code's. The cells weren't relaxed again in our DFT code, which would usually change the energies only slightly."}, "notes": ["Charges from +3 to +1 were calculated, in a supercell of 88 atoms whose images lie 9.7 Å apart. There, at one mean-value k-point, away from Γ, VASP relaxed seven defect structures with PBEsol, and then, with r²SCAN, the best at each charge that the defect held. A relaxation stops, often at its first step in the second functional, once it is predicted to gain under 4 meV more in the first or 8 meV in the second, and that gain is counted. One that runs out of steps may have up to 50 meV left. The size correction (after Kumagai and Oba) uses a static permittivity of 19.8.", "The remaining notes are on the crystal's structure and ground state.", "The gap of an oxide of Zn, Cd, In or tetravalent Sn in r²SCAN is often half the real one."], "caution": "Some of these results are doubtful; see the notes after them.", "structure": {"origin_choice": 2, "cell": {"a": 9.738}, "sites": [["In", "16c", 0, 0, 0], ["Ge", "16d", 0.5, 0.5, 0.5], ["O", "8a", 0.125, 0.125, 0.125], ["O", "48f", 0.4214, 0.125, 0.125]], "relaxed_in": "r²SCAN", "starting_structure": "a calculated one from the Materials Project"}, "values": {"host_band_gap_eV": 3.09, "stable_charges": [3, 2], "further_charges_may_be_stable": true, "transition_levels": [{"charges": "+3/+2", "above_valence_band_eV": null, "below_conduction_band_eV": null}], "formation_energy_with_fermi_level_at_valence_band_top_eV": {"+3": -3.12, "+2": null}, "formation_energy_with_fermi_level_in_mid_gap_eV": 1.51, "growth_for_these_energies": {"favours_the_defect": "most", "chemical_potentials_from_elements_at_0_K_eV": {"In": -0.5}, "in_equilibrium_with": ["elemental Ge", "solid In₂O₃ from the Materials Project"]}, "opposite_growth": {"chemical_potentials_from_elements_at_0_K_eV": {"In": -3.02}, "in_equilibrium_with": ["O₂ gas at 1000 K and 1 bar", "solid GeO₂ from the Materials Project"], "adds_to_formation_energy_eV": 2.52}}, "ground_state": {"method": "r²SCAN", "program": "our DFT code", "energy_above_hull_meV_per_atom": 0, "magnetic_order": "none"}, "notes_on_the_results": {"notes": ["Aligned by the mean electrostatic potential, HSE06's valence-band top lies 0.80 eV below r²SCAN's, and its conduction-band bottom 0.21 eV above r²SCAN's, whose gap is 2.07 eV with the supercell's settings. Unless it is said below, a deep level stays put while those edges move, so its depth changes by that edge's shift.", "The formation energies and levels are from single points in our DFT code with r²SCAN, at the same k-point, on the structures that VASP relaxed: the perfect cell's and the defect's at charges of +3, +2 and +1. The elements' energies are our DFT code's too, as the chemical potentials are. The structures, the spins, the orbitals that decide which states count, the trapped electron's binding and the band masses are VASP's. So are r²SCAN's own gap and band edges above.", "The level (+3/+2) isn't settled: at a charge of +2, the search for a trapped electron found only one that has at most a quarter of its orbital on any one atom, and whose depth this method can't give. Such a carrier can still be a small polaron that one atom shares with its neighbours. By r²SCAN or r²SCAN+rVV10, with the self-interaction taken out, most that we examined had over two thirds of their orbital on seven atoms. It isn't known whether the defect can turn negative.", "At a charge of +3, it has 7 O at 2.12 to 2.23 Å.", "From its element at 0 K, whatever else that would form, it costs 0.50 eV less.", "These further numbers aren't settled. A state at a charge of +2 isn't counted, since a carrier might trap itself more deeply. If it is counted, then by r²SCAN's own states, at +3, +2 and +1, the metastable (+2/+1) lies 0.20 eV below the conduction-band bottom, (+3/+1) lies 0.02 eV below the conduction-band bottom and (+3/+2) lies 0.16 eV inside the conduction band. A carrier in a wide orbital is counted from its band edge there, and moves with it from r²SCAN to HSE06. The energy of an electron in a wide orbital depends on the cell. At its one k-point, the perfect crystal's lowest empty level lies 0.93 eV above the conduction-band bottom. At a charge of +2 the search for a trapped electron found one that is bound by 0.41 eV, but only 16% of it lies on its leading atom. The distortion that traps the electron costs 0.80 eV, so that its light would peak at 1.88 eV.", "Whether a charge more negative than +2 is stable isn't known, since that turns on an energy that this method can't give.", "These numbers aren't settled, and are only for information. With the Fermi level at the valence-band top, the formation energy came out at −0.11 eV or less at a charge of +2, 2.95 eV or less at +1 and 6.03 eV or less at 0. A bound isn't a run's energy, but that of the next charge with a weakly bound carrier added.", "O₂ is taken as no richer than at 1000 K and 1 bar, and all else is at 0 K. With the Fermi level less than 1.04 eV above the valence-band top its energy is below zero, so it would form until it had pushed the Fermi level back.", "The size correction reaches 1.7 eV, so the energy at a charge of +3 is less sure. Only its likeliest places were calculated, so a lower one may have been missed. Only the nearest neighbours are listed, so longer bonds may be left out. HSE06 often makes so wide a gap too narrow, by a few tenths of an eV or, in the widest, by over 2 eV, so levels may lie further from one edge or both than is given, and one just inside the true gap may be missed. The edges' error also passes into the formation energies of charged states, and of those with a shallow or localised carrier."]}, "run_times": {"this_property": ["Our DFT code, r²SCAN single point, 5 runs: from 5 s (22 atoms, 4×4×4 k-mesh) to 50 s (89 atoms, 1 k-point, spin-polarised, charged cell) on 4 vCPUs, summing to 2.5 min.", "Our DFT code, HSE06 single point with band energies (22 atoms, 4×4×4 k-mesh, bands at 1 k-point): 37 s on 16 vCPUs (AMD EPYC).", "Our DFT code, r²SCAN single point with band energies (22 atoms, 5×5×5 k-mesh, bands at 4 k-points): 7 s on 4 vCPUs (AMD EPYC 9R45).", "Our DFT code, r²SCAN DFPT Γ-point phonons, permittivity and Born charges with their ground state (22 atoms, 4×4×4 k-mesh, further k-points of its own for the field's response): 2.2 min on 4 vCPUs (Intel Xeon).", "pydefect, finite-size charge corrections, 17 runs: 2 to 8 s each on 4 vCPUs (AMD EPYC), summing to 55 s.", "Its runs, timed or not, include those on the perfect crystal, and any on an element, but not those behind its hull of competing phases."]}}